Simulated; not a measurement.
{"formula": "Pd4Cu2B", "space_group": "C2/m", "property": "plasma frequency and Fermi velocity", "method": {"name": "r²SCAN", "program": "The DFT code and BoltzTraP2 26.3.1", "known_error": "In our tests on 28 metals, its plasma frequencies missed the measured ones by 13% in the median and were mostly too high, most of all in the magnets Fe and FeSn, at 1.7 and 2.6 times the measured."}, "notes": ["BoltzTraP2 interpolated the bands from 1662 irreducible k-points. The sums over the Fermi surface are at 300 K, without spin–orbit coupling. The plasma frequency is Drude's, unscreened. All electrons are taken to have one mean free path λ, which isn't calculated. Correlations that make electrons heavier are left out."], "structure": {"cell": {"a": 13.92, "b": 2.925, "c": 4.803, "beta": 108.68}, "sites": [["Pd", "4i", 0.0946, 0, 0.7506], ["Pd", "4i", 0.406, 0, 0.7373], ["Cu", "4i", 0.25, 0, 0.2477], ["B", "2a", 0, 0, 0]], "relaxed_in": "r²SCAN", "starting_structure": "a calculated one from the Alexandria database"}, "values": {"plasma_frequency_eV": 5.75, "rms_fermi_velocity_1e5_m_per_s": 7.21, "resistivity_times_mean_free_path_1e-16_ohm_m2": 11.4, "lowest_plasma_frequency_eV": 5.58, "highest_plasma_frequency_eV": 5.95, "resistivity_times_mean_free_path_along_best_axis_1e-16_ohm_m2": 11.1, "resistivity_times_mean_free_path_along_worst_axis_1e-16_ohm_m2": 11.7}, "ground_state": {"method": "r²SCAN", "program": "dft", "energy_above_hull_meV_per_atom": 62, "magnetic_order": "none"}, "notes_on_the_results": {"notes": ["The plasma frequency is 5.95 eV at 8° from the normal to the bc plane, 5.71 at 8° from c and 5.58 along b, with a root mean square of 5.75. On their own k-mesh, these sums have 0.32 states per eV and atom at the Fermi level.", "The resistivity times λ is 11.1 × 10⁻¹⁶ Ω m² along b, 11.3 at 27° from [101] and 11.7 at 26° from [10−1], with a harmonic mean of 11.4."]}, "run_times": {"this_property": ["r²SCAN single point with band energies, 6 runs (7 atoms, 480 k-points): from 10 s (bands at 213 k-points) to 14 s (bands at 831 k-points) on 16 vCPUs (AMD EPYC), summing to 69 s.", "BoltzTraP2, band interpolation and Boltzmann transport, 3 runs (7 atoms, 5 bands): from 12 s (213 irreducible k-points) to 25 s (1,662 irreducible k-points) on 4 vCPUs (AMD EPYC), summing to 49 s.", "Together these used 22 vCPU-minutes."]}}